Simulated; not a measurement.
{"formula": "ThOTe", "space_group": "P4/nmm", "property": "lattice thermal conductivity", "of": {"temperature_K": 300}, "method": {"name": "the phonons' Boltzmann equation with three-phonon, four-phonon and isotope scattering, and wave-like tunnelling between branches, on forces from r²SCAN+rVV10", "program": "The DFT code, phono3py 4.13 and FourPhonon 1.3, with our own scripts for the force constants", "known_error": "In our test of r²SCAN near 300 K on 44 crystals that are bonded in three dimensions, it lay typically 13% above single crystals' measured values and 50% above polycrystals', and one in ten was off by a factor of 2."}, "notes": ["The conductivity is a mean over directions, for the perfect lattice as it is at 0 K, whether or not that survives to this temperature.", "The force constants were fitted to the forces in 108 randomly displaced supercells, with Born charges found by perturbation theory with r²SCAN.", "The strongest bonds set the cubic forces' share, which says little of a loosely held atom.", "The carriers' medians are weighted by the heat that each mode carries, and that of the free path needn't be the product of the other two. These medians follow whichever modes still carry the heat, so more scattering can raise them.", "The carriers' speed along a direction is only its part that way, and the figures that name no direction are of the mean.", "Branches are counted from the lowest at each wavevector.", "The phonons' mesh has 2,025 wavevectors, and a listed mode's share of the heat is that of all its equivalent wavevectors together. The modes nearest Γ also stand for the longer waves that the mesh misses, so their shares, and those of the lowest frequencies, depend on the mesh.", "Tunnelling between branches is in the conductivity, and is left out of the shares of the heat and of the medians.", "Wavevectors q are in the reciprocal axes of the conventional cell.", "The vibrations are calculated without spin–orbit coupling, which can shift them with such heavy atoms.", "The remaining notes are on the crystal's structure and ground state.", "The ground state's two gaps alone don't show whether spin–orbit coupling has inverted the bands.", "With spin–orbit coupling a gap in r²SCAN+rVV10 is usually too narrow, unless the bands are inverted, so it needn't be nearer the real one than the gap without."], "caution": "The crystal's structure or ground state is in some doubt; see the notes after the results.", "structure": {"origin_choice": 2, "cell": {"a": 4.129, "c": 7.642}, "sites": [["Th", "2c", 0.25, 0.25, 0.1674], ["O", "2a", 0.75, 0.25, 0], ["Te", "2c", 0.25, 0.25, 0.6383]], "relaxed_in": "r²SCAN+rVV10", "starting_structure": "a measured one from the Crystallography Open Database"}, "values": {"conductivity_W_per_m_K": 5.3, "conductivity_by_axis_W_per_m_K": {"a": 6.8, "b": 6.8, "c": 2.4}, "isotopically_pure_conductivity_W_per_m_K": 5.5, "conductivity_in_100_nm_grains_W_per_m_K": 4.0, "conductivity_by_axis_within_one_100_nm_grain_W_per_m_K": {"a": 5.0, "b": 5.0, "c": 1.8}, "frequency_below_which_heat_is_carried_in_100_nm_grains_cm-1": {"50%": 84, "90%": 290}, "percent_of_heat_by_the_lowest_three_branches_in_100_nm_grains": 50, "lattice_thermal_diffusivity_mm2_per_s": 3.1, "isochoric_heat_capacity_MJ_per_m3_K": 1.74, "heat_carriers": {"median_free_path_nm": 16, "median_speed_km_per_s": 2.1, "median_lifetime_ps": 10, "percent_of_heat_capacity_that_carries_half_the_heat": 4.3}, "heat_carriers_along_the_best_direction": {"median_speed_km_per_s": 1.7, "median_lifetime_ps": 10, "percent_of_heat_capacity_that_carries_half_the_heat": 2.6}, "heat_carriers_along_the_worst_direction": {"median_speed_km_per_s": 1.1, "median_lifetime_ps": 12, "percent_of_heat_capacity_that_carries_half_the_heat": 1.3}, "frequency_below_which_heat_is_carried_cm-1": {"50%": 65, "90%": 158}, "percent_of_heat_by_frequency_cm-1": {"0 to 50": 36, "50 to 100": 29, "100 to 150": 24, "150 to 200": 1, "200 to 250": 0, "250 to 300": 3, "300 to 350": 3, "over 350": 4}, "percent_of_heat_by_branch": {"1": 17, "2": 21, "3": 22, "4": 2, "5": 5, "6": 7, "7 to 18": 27}, "modes_that_carry_the_most_heat": [{"branch": 3, "at": "q = (1/15, 0, 0)", "equivalent_wavevectors": 4, "frequency_cm-1": 24, "speed_km_per_s": 4.3, "lifetime_ps": 85, "percent_of_heat": 3.8}, {"branch": 3, "at": "q = (1/15, 1/15, 0)", "equivalent_wavevectors": 4, "frequency_cm-1": 36, "speed_km_per_s": 4.5, "lifetime_ps": 42, "percent_of_heat": 1.7}, {"branch": 3, "at": "q = (1/15, 0, 1/9)", "equivalent_wavevectors": 8, "frequency_cm-1": 31, "speed_km_per_s": 4.2, "lifetime_ps": 24, "percent_of_heat": 1.6}, {"branch": 2, "at": "q = (1/15, 0, 0)", "equivalent_wavevectors": 4, "frequency_cm-1": 16, "speed_km_per_s": 3.0, "lifetime_ps": 74, "percent_of_heat": 1.5}, {"branch": 3, "at": "q = (1/15, 1/15, 1/9)", "equivalent_wavevectors": 8, "frequency_cm-1": 41, "speed_km_per_s": 4.2, "lifetime_ps": 24, "percent_of_heat": 1.5}, {"branch": 1, "at": "q = (1/15, 0, 0)", "equivalent_wavevectors": 4, "frequency_cm-1": 15, "speed_km_per_s": 2.7, "lifetime_ps": 69, "percent_of_heat": 1.2}, {"branch": 3, "at": "q = (2/15, 1/15, 1/9)", "equivalent_wavevectors": 16, "frequency_cm-1": 57, "speed_km_per_s": 3.7, "lifetime_ps": 14, "percent_of_heat": 1.2}, {"branch": 1, "at": "q = (1/15, 1/15, 0)", "equivalent_wavevectors": 4, "frequency_cm-1": 18, "speed_km_per_s": 2.3, "lifetime_ps": 110, "percent_of_heat": 1.2}], "heat_capacity_weighted_anharmonic_linewidth_percent_of_frequency": 1.7, "cubic_forces_at_classical_thermal_displacements_percent_of_harmonic": 12, "four_phonon_percent_of_heat_carrying_phonons_scattering": 7, "tunnelling_percent_of_conductivity": 3}, "ground_state": {"method": "r²SCAN+rVV10", "program": "dft", "energy_above_hull_meV_per_atom": 0, "magnetic_order": "none"}, "notes_on_the_results": {"notes": ["The conductivity would be 8% higher without four-phonon scattering, and 3% lower in the relaxation-time approximation.", "Our own correction for the longest sound waves, which phono3py's mesh samples poorly, gives 7% of the conductivity.", "The grains' walls are taken to scatter every phonon. The conductivity in grains includes 0.13 W/(m K) of tunnelling, which was calculated again with the walls' scattering added to the modes' widths. The values by axis within one grain include tunnelling.", "By the fitted force constants, the lowest optical mode at Γ is 84 cm⁻¹, moving the atoms mostly perpendicular to c, with 72% of its kinetic energy on Th and 28% on Te; and the lowest mode of the waves that double the cell, at Z, is 44 cm⁻¹, moving the atoms mostly along c, with 73% of its kinetic energy on Th and 22% on Te. A mode can be low because its atoms are heavy, so these shares needn't show which atom is held most loosely.", "A separate calculation of its harmonic spectrum, by frozen waves, found no imaginary mode at its own wavevectors.", "The remaining notes are on the crystal's structure and ground state.", "An estimate puts this formula's other structure higher. It rests on a stored DFT result in the DFT code's r²SCAN, shifted by a fit to the scale of the DFT code's r²SCAN+rVV10. Only the shift depends on a structure that a learned potential relaxed.", "At its size, the gap in r²SCAN+rVV10 is typically 20 to 40% too narrow, by our tests, and can be under half the real one."]}, "run_times": {"this_property": ["Drawing of randomly displaced supercells: 1 s on 4 vCPUs (AMD EPYC).", "r²SCAN+rVV10 single point, 90 runs: from 14 s (18 atoms, 12 k-points) to 33 s (30 atoms, 2×2×2 k-mesh) on 4 vCPUs (AMD EPYC), summing to 35 min.", "r²SCAN+rVV10 single point, 22 runs: from 9 s (30 atoms, 12 k-points) to 24 s (30 atoms, 3×3×3 k-mesh) on 16 vCPUs (AMD EPYC), summing to 4.8 min.", "r²SCAN DFPT permittivity and Born charges with their ground state (6 atoms, 294 k-points, 1,183-point k-mesh for the density and further k-points of its own for the field's response): 30 s on 16 vCPUs (AMD EPYC).", "phono3py and FourPhonon, phonon Boltzmann transport with three-phonon scattering and randomly sampled four-phonon processes, after a fit of force constants to given forces (6 atoms, 2,025 three-phonon q-points): 4.2 min on 16 vCPUs (AMD EPYC).", "Together these used 4.9 vCPU-hours."]}}